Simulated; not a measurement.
{"formula": "In2ZrBr4Cl2", "space_group": "C2/m", "property": "refractive index and optical absorption", "method": {"name": "r²SCAN+rVV10 by independent particles, moved to HSE06's gap, without excitons, local fields, phonons or spin–orbit coupling", "program": "dft", "known_error": "In our tests on 54 crystals with direct gaps over 1.2 eV, it missed the refractive index measured below the gap by 3% on average, while Abbe numbers were about a quarter too high, and absorption near the edge was often only half the measured."}, "notes": ["The onsets share the error of HSE06's gap. In our tests on 31 oxides and halides of Zn, Cd, Ga, In, Ge, Sn or Sb, HSE06's gap was nearly always narrower than the measured one, by 0.55 eV on average.", "Coordinates of k are in the reciprocal axes of the conventional cell.", "The remaining notes are on the crystal's structure and ground state.", "The gap of a halide in r²SCAN+rVV10 is typically 25 to 35% too narrow, by our tests."], "values": {"refractive_index_at_long_wavelengths": 2.2, "electronic_permittivity": 4.86, "refractive_index_at_589_nm": 2.33, "refractive_index_at_589_nm_by_polarisation": {"at 63° from a": 2.3, "along b": 2.3, "at 25° from c": 2.4}, "birefringence_at_long_wavelengths": 0.067, "birefringence_at_589_nm": 0.1, "abbe_number": 11, "onset_of_direct_absorption_at_1_per_μm_eV": 3.23, "onset_above_band_gap_eV": 0.38, "onset_of_direct_absorption_at_10_per_μm_eV": 3.46, "direct_absorption_at_589_nm_per_μm": 0, "efficiency_of_an_ideal_solar_cell_0.5_μm_thick_by_direct_absorption_percent": 2.5}, "structure": {"cell": {"a": 12.217, "b": 7.386, "c": 7.547, "beta": 127.55}, "sites": [["In", "4i", 0.2441, 0, 0.7392], ["Zr", "2a", 0, 0, 0], ["Br", "8j", 0.0397, 0.2502, 0.7951], ["Cl", "4i", 0.2467, 0, 0.3119]], "relaxed_in": "r²SCAN+rVV10", "starting_structure": "a calculated one from the Alexandria database"}, "ground_state": {"method": "r²SCAN+rVV10", "program": "dft", "energy_above_hull_meV_per_atom": 1, "magnetic_order": "none"}, "notes_on_the_results": {"notes": ["Every transition is moved up by 0.58 eV, which makes the least direct gap 3.11 eV, as in HSE06. The band gap in HSE06 is 2.84 eV, and without phonons nothing is absorbed between the two.", "The transition across r²SCAN+rVV10's least direct gap, at the zone-boundary point k = (1, 0, 0), is weak: its Kane energy 2|p|²/m is 0.28 eV, as a mean over polarisations. The first transition at that point whose mean Kane energy is 1 eV or more lies 0.36 eV higher.", "Some polarisation reaches 1 per μm at 3.15 eV, and at 3.37 eV all of them do, a spread of 0.22 eV. The first polarisation lies at 24° from a and the last along b, 90° apart.", "Up to 10 eV, the mean ε₂, smoothed by 0.1 eV, has peaks of 3.4 at 3.7 eV and 6.6 at 5.0 eV.", "Sunlight (AM1.5G) offers 2.8 mA/cm² above the band gap of 2.84 eV, of which a film 500 nm thick on a mirror, with no reflection at its front, absorbs 1.1 by direct transitions. With only the radiative loss of a perfect absorber with that gap, a film's efficiency would be 2.5%."]}, "run_times": {"this_property": ["HSE06 single point with band energies (9 atoms, 36 k-points, bands at 5 k-points): 10 s on 16 vCPUs (Intel Xeon).", "r²SCAN+rVV10 single point with independent-particle optics (9 atoms, 4×4×4 k-mesh, 93 bands, k·p interpolation between the k-points): 51 s on 4 vCPUs (Intel Xeon).", "r²SCAN+rVV10 single point with independent-particle optics (9 atoms, 4×4×4 k-mesh, 1 k-point for the optics, 26 empty bands): 40 s on 4 vCPUs (Intel Xeon).", "Together these used 8.7 vCPU-minutes."]}}